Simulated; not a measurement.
{"formula": "Fe2(SeO3)3", "space_group": "P6_3/m", "property": "vacancy", "of": {"defect": "Fe vacancy", "charge": 0}, "method": {"name": "r²SCAN+U (U = 2.5 eV on Fe) supercell, relaxed in a fixed cell", "program": "dft", "known_error": ""}, "notes": ["It is in an antiferromagnetic supercell of 84 atoms that repeats every 10.8 Å.", "With a U, the energy of elemental Fe has a shift that is fitted to measured formation enthalpies.", "In the compound the chemical potential of Fe is at most its element's, and wherever it is lower, the vacancy costs less by as much.", "Only the neutral defect was calculated, though in a crystal with a gap a charged one may cost less.", "The remaining notes are on the crystal's structure and ground state.", "In our tests on oxides, the gap in r²SCAN with a U missed measured ones by 0.5 eV on average, and was about as often too wide as too narrow.", "r²SCAN+U can choose the wrong magnetic order, or give one to a crystal that really has none."], "structure": {"cell": {"a": 7.942, "c": 7.371}, "sites": [["Fe", "4f", "1/3", "2/3", 0.0467], ["Se", "6h", 0.3056, 0.0331, 0.25], ["O", "6h", 0.1203, 0.5221, 0.25], ["O", "12i", 0.1781, 0.7599, 0.5706]], "relaxed_in": "r²SCAN+U (U = 2.5 eV on Fe)", "starting_structure": "a measured one from the Crystallography Open Database"}, "values": {"formation_energy_with_its_atom_put_in_its_element_eV": 7.27, "element_as": "Fe's fitted energy", "change_of_net_moment_muB": 4.0}, "ground_state": {"method": "r²SCAN+U", "program": "dft", "energy_above_hull_meV_per_atom": 0, "magnetic_order": "antiferromagnetic"}, "notes_on_the_results": {"notes": ["Relaxing moves the nearest atoms: 6 O by between 0.66 Å inwards and 0.95 Å outwards. That counts only the distance from the site, and the whole move is up to 1.78 Å. The distances that shorten by 0.4 Å or more, to under 3.6 Å, are 1 O–O from 2.99 to 1.40 Å, 1 O–Se from 4.25 to 2.71 Å, 1 O–Se from 3.81 to 2.81 Å, 1 Fe–O from 3.91 to 3.30 Å, 1 O–Se from 3.81 to 3.36 Å, 1 O–Se from 4.22 to 3.47 Å and 5 more, which may include new bonds. One further Se atom moves by 0.9 Å.", "The crystal's gap in r²SCAN+U is 2.71 eV, and the vacancy leaves 1.0 empty states in it, about 0.7 eV above the valence band, and 3.0 empty states in it, about 2.4 eV above the valence band. Its filled levels lie up to about 0.1 eV above the valence band.", "If Fe's charge in the crystal is +3, as was assumed, its vacancy leaves three holes. A U can hold them on single atoms, so relaxations were started with them on chosen atoms, and with none chosen. In the lowest, no single atom with a U takes up much of them. Every start ended in that state. No start put a lone hole on a single anion. Other placements may be lower.", "A learned potential (PET-OMat) gave DFT its first guess. It also pushed the atoms around this vacancy to look for other minima, and the lowest that it reached in that way led DFT to the form that counts. Such a search can miss a still lower one. Four further starting structures for DFT had a new bond between two of the vacancy's anions, or one anion moved into the empty site. Those gave no clearly lower form. Also relaxed: the same site from its first guess, 0.91 eV higher (its largest move is O's 0.30 Å)."]}, "run_times": {"this_property": ["The learned potential PET-OMat, relaxations of a supercell with a vacancy (83 atoms, 1 defect position): 3.2 min on 16 vCPUs (AMD EPYC).", "r²SCAN+U relaxation in a fixed cell, 19 runs (9 k-points, spin-polarised): from 52 s (83 atoms, 8 steps) to 19 min (83 atoms, 34 steps) on 16 vCPUs, summing to 2.9 h.", "r²SCAN+U single point (28 atoms, 3×3×3 k-mesh, spin-polarised): 39 s on 4 vCPUs (Intel Xeon).", "r²SCAN+U single point, 2 runs (spin-polarised): 28 s (28 atoms, 81 k-points) and 4.0 min (83 atoms, 3×3×3 k-mesh) on 16 vCPUs (Intel Xeon).", "Together these used 48 vCPU-hours.", "Its runs, timed or not, include those on the perfect crystal, but not any shared ones behind its element's energy."]}}